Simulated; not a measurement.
{"formula": "LiTl2YBr6", "space_group": "P2_1/c", "property": "electric field gradients and quadrupole couplings", "method": {"name": "r²SCAN+rVV10", "program": "dft", "known_error": "In our tests on 74 crystals, 83 quadrupole couplings of various elements lay typically 10% from the measured ones, and within 25% four times in five, though small ones can be far off."}, "notes": ["The gradients are for atoms at rest. Vzz is the tensor's principal value of largest size. A coupling is the size of eQVzz/h, for the isotope's tabulated quadrupole moment Q (Stone, IAEA, INDC(NDS)-0833, 2021). A site's number counts its element's sites in the structure's order.", "Spin–orbit coupling is left out, which can move the gradients at and beside Tl. In our tests it moved some heavy elements' by next to nothing, and Bi's in Bi₂Se₃ by over half.", "We haven't compared a gradient at Tl with measurement, so the known error doesn't cover it.", "The remaining notes are on the crystal's structure and ground state.", "The gap of a halide in r²SCAN+rVV10 is typically 25 to 35% too narrow, by our tests.", "With spin–orbit coupling a gap in r²SCAN+rVV10 is usually too narrow, so it needn't be nearer the real one than the gap without."], "values": {"sites": {"Li": {"Vzz_1e21_V_per_m2": -0.01, "asymmetry": 0.66, "isotope": "7Li", "quadrupole_coupling_size_MHz": 0.0097, "highest_NQR_line_MHz": 0.0052}, "Tl": {"Vzz_1e21_V_per_m2": -3.79, "asymmetry": 0.42}, "Y": {"Vzz_1e21_V_per_m2": -0.57, "asymmetry": 0.65}, "Br1": {"Vzz_1e21_V_per_m2": 7.36, "asymmetry": 0.18, "Vzz_axis": "at 18° to its shortest bond (to Li)", "isotope": "79Br", "quadrupole_coupling_size_MHz": 55.0, "highest_NQR_line_MHz": 27.6}, "Br2": {"Vzz_1e21_V_per_m2": 8.46, "asymmetry": 0.26, "Vzz_axis": "towards a neighbouring Y", "isotope": "79Br", "quadrupole_coupling_size_MHz": 63.2, "highest_NQR_line_MHz": 31.9}, "Br3": {"Vzz_1e21_V_per_m2": 7.45, "asymmetry": 0.7, "Vzz_axis": "towards a neighbouring Y", "isotope": "79Br", "quadrupole_coupling_size_MHz": 55.6, "highest_NQR_line_MHz": 30.0}}}, "structure": {"cell": {"a": 7.379, "b": 7.72, "c": 12.941, "beta": 124.31}, "sites": [["Li", "2a", 0, 0, 0], ["Tl", "4e", 0.2254, 0.0723, 0.748], ["Y", "2d", 0.5, 0, 0.5], ["Br", "4e", 0.1512, 0.2002, 0.4591], ["Br", "4e", 0.2637, 0.6973, 0.4606], ["Br", "4e", 0.3299, 0.0091, 0.2461]], "relaxed_in": "r²SCAN+rVV10", "starting_structure": "a calculated one from the Alexandria database"}, "ground_state": {"method": "r²SCAN+rVV10", "program": "dft", "energy_above_hull_meV_per_atom": 16, "magnetic_order": "none"}, "notes_on_the_results": {"notes": ["By Löwdin's projections, Br1's p orbital along the axis of Vzz holds 1.79 electrons, and the two across it 1.83 each on average; Br2's p orbital along the axis of Vzz holds 1.78 electrons, and the two across it 1.84 each on average; Br3's p orbital along the axis of Vzz holds 1.79 electrons, and the two across it 1.83 each on average. These counts move charge from anions to cations, so they compare only between sites with like neighbours, and to about 0.03 electron. In our tests an imbalance of under 0.2 electron followed the gradient poorly."]}, "run_times": {"this_property": ["r²SCAN+rVV10 single point with electric field gradients (20 atoms, 72 k-points): 16 s on 16 vCPUs (Intel Xeon).", "r²SCAN+rVV10 single point (20 atoms, 72 k-points): 22 s on 16 vCPUs (Intel Xeon).", "Together these used 10 vCPU-minutes."]}}